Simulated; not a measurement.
{"formula": "Tl3Ca2TaS6", "space_group": "C2/m", "property": "relaxed structure and formation energy", "method": {"name": "r²SCAN+rVV10", "program": "our DFT code"}, "notes": ["A learned potential took the relaxation's first steps, and DFT finished it. No distortion of lower symmetry was looked for, except any that an order of spins or orbitals brings, so the crystal may be unstable against one.", "The values with spin–orbit coupling rest on a further run, with no atom moved. All the others leave it out. In our tests on six compounds, our DFT code and VASP differed by 0.01 eV per atom on average in the coupling's effect on the formation energy.", "The hull is built from a list of measured and predicted phases of these elements, in the same method. Most of those were relaxed by a learned potential and then loosely by DFT, which in a few left the potential's cell as it was.", "In our tests the cohesive energies of 22 transition metals missed by 0.4 eV per atom on average, and a compound carries its elements' errors in proportion.", "Without spin–orbit coupling, which lowers free atoms of Tl, Pb, Bi and Po, the cohesive energy is too high.", "A label such as Tl1 counts that element's sites, in the structure's order.", "The formation energy is relative to hcp Tl, fcc Ca, bcc Ta and orthorhombic S₈.", "Our list of phases has no other structure of this formula, so none was compared.", "Without spin–orbit coupling, a narrow gap in r²SCAN+rVV10 of a compound of Sb, Te, Hg or Tl can be too wide as well as too narrow."], "values": {"formation_energy_eV_per_atom": -1.326, "energy_above_hull_meV_per_atom": 29, "cohesive_energy_eV_per_atom": 4.52, "band_gap_eV": 0.8, "gap_is_direct": false, "least_direct_gap_eV": 1.1, "density_g_per_cm3": 6.06, "volume_Å3_per_atom": 24.34, "magnetic_order": "none", "formation_energy_with_spin_orbit_eV_per_atom": -1.288, "band_gap_with_spin_orbit_eV": 0.73, "least_direct_gap_with_spin_orbit_eV": 0.95, "dimensions_of_bonding": 3, "is_polar": false, "nearest_neighbours_Å": {"Ta–S": 2.46, "Ca–S": 2.79, "Tl–S": 3.08}, "neighbours": {"Tl1": "6 S (4 at 3.10 and 2 at 3.30 Å)", "Tl2": "6 S (2 at 3.08, 2 at 3.09 and 2 at 3.33 Å) [TlS₆ octahedron, angles 69 to 106°]", "Ca": "6 S (2 at 2.79, 2 at 2.80 and 2 at 2.83 Å) [CaS₆ octahedron, angles 77 to 97°]", "Ta": "6 S (4 at 2.46 and 2 at 2.51 Å) [TaS₆ octahedron]", "S1": "1 Ta at 2.51 Å, 2 Ca at 2.83 Å and 3 Tl (2 at 3.08 and 1 at 3.30 Å)", "S2": "1 Ta at 2.46 Å, 2 Ca at 2.79 and 2.80 Å and 3 Tl (1 at 3.09, 1 at 3.10 and 1 at 3.33 Å)"}, "shortest_distances_of_other_pairs_Å": {"Tl–Tl": 3.86, "Ca–Ca": 3.9, "Ca–Ta": 3.93}, "lowest_mixture_of_other_formulas": [{"formula": "Tl3TaS4", "space_group": "I-43m", "share_of_atoms": 0.667, "formation_energy_eV_per_atom": -0.79, "structure_is_from": "the Materials Project"}, {"formula": "CaS", "space_group": "Fm-3m", "share_of_atoms": 0.333, "formation_energy_eV_per_atom": -2.485, "structure_is_from": "the Materials Project"}], "energy_above_that_mixture_meV_per_atom": 29}, "structure": {"cell": {"a": 6.835, "b": 11.752, "c": 7.598, "beta": 106.87}, "sites": [["Tl", "2a", 0, 0, 0], ["Tl", "4g", 0, 0.3284, 0], ["Ca", "4h", 0, 0.1658, 0.5], ["Ta", "2d", 0, 0.5, 0.5], ["S", "4i", 0.272, 0, 0.7055], ["S", "8j", 0.2128, 0.3522, 0.6943]], "relaxed_in": "r²SCAN+rVV10", "before_relaxation": {"source": "a calculated one from the Alexandria database", "space_group": "C2/m", "cell": {"a": 6.916, "b": 11.913, "c": 7.677, "beta": 107}, "sites": [["Tl", "2a", 0, 0, 0], ["Tl", "4g", 0, 0.3302, 0], ["Ca", "4h", 0, 0.1661, 0.5], ["Ta", "2d", 0, 0.5, 0.5], ["S", "4i", 0.2723, 0, 0.7027], ["S", "8j", 0.2121, 0.3528, 0.6929]]}}, "notes_on_the_results": {"notes": ["Through its 6 S, each Tl shares edges with 6 Tl, 4 Ca and 2 Ta, and corners with 4 Ca and 2 Ta. Through its 6 S, Ca shares edges with 6 Tl, 3 Ca and 3 Ta, and corners with 6 Tl. Through its 6 S, Ta shares edges with 6 Tl and 6 Ca, and corners with 6 Tl.", "No moments survive from a start with parallel spins.", "The band gap is indirect, from the zone-boundary point k = (0, 0, 0.5) to the zone-boundary point k = (0, 1, 0.5). The least direct gap lies at the zone-boundary point k = (0, 0, 0.5). Here k is in the reciprocal axes of the conventional cell."], "on_the_method": {"known_error": "On compounds with a large volume per atom in our tests, it missed measured formation enthalpies by 0.06 eV per atom and volumes by 1.7% on average. Its competing phases and elements may have used any of our builds. Put on one zero, their energies agreed within 0.13 meV per atom in nine of ten, but about one magnetic run in fifty ended in another state."}}, "run_times": {"relaxation_and_ground_state": ["The learned potential PET-MAD, first guess at the structure, which DFT may not use (12 atoms): 7 s on 4 vCPUs (AMD EPYC).", "Our DFT code, r²SCAN+rVV10 single point, 2 runs (12 atoms): 6 s (3×3×3 k-mesh) and 12 s (32 k-points, spin-polarised) on 4 vCPUs.", "Our DFT code, r²SCAN+rVV10 relaxation, 2 runs (12 atoms): 7 s (32 k-points, 6 steps) and 12 s (160 k-points, 4 steps) on 16 vCPUs (Intel Xeon).", "Our DFT code, r²SCAN+rVV10 single point with band energies (12 atoms, 32 k-points, bands at 76 k-points): 9 s on 16 vCPUs (Intel Xeon).", "Our DFT code, r²SCAN+rVV10 single point with band energies (12 atoms, 32 k-points, bands at 31 k-points): 10 s on 4 vCPUs (AMD EPYC).", "Our DFT code, r²SCAN+rVV10+SOC single point with band energies (12 atoms, 3×3×3 k-mesh, bands at 11 k-points): 7 s on 16 vCPUs (Intel Xeon).", "Together these used 12 vCPU-minutes."]}}